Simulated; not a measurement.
{"formula": "C", "space_group": "P6_3/mmc", "property": "vacancy", "of": {"defect": "C vacancy", "site": ["C", "2c", "1/3", "2/3", 0.25], "charge": 0}, "method": {"name": "r²SCAN+rVV10 supercell, relaxed in a fixed cell", "program": "dft", "known_error": "In 25 pure metals the vacancy's energy was 0.3 eV from the measured one on average and up to 1.1 eV off; no alloy or metallic compound was checked, and of magnetic compounds only two oxides, whose O vacancies were 0.3 and 0.9 eV too high."}, "notes": ["It is in a supercell of 80 atoms that repeats every 9.3 Å.", "Its cell was run without spin, so no moment was looked for.", "An element's sites are numbered in the order in which the structure lists them."], "caution": "The crystal's structure or ground state is in some doubt; see the notes after the results.", "values": {"formation_energy_with_its_atom_put_in_its_element_eV": 8.22, "the_same_with_no_atom_moved_eV": 8.68, "element_as": "graphite (space group P6_3/mmc)", "change_of_net_moment_muB": null}, "measured": ["Measured on C (graphite, P63/mmc): vacancy formation energy 7 eV (experimental estimate).", "Measured on C (graphite, P63/mmc): vacancy formation energy 7 eV (for C)."], "structure": {"cell": {"a": 2.455, "c": 6.679}, "sites": [["C", "2b", 0, 0, 0.25], ["C", "2c", "1/3", "2/3", 0.25]], "relaxed_in": "r²SCAN+rVV10", "starting_structure": "a measured one from the Crystallography Open Database"}, "ground_state": {"method": "r²SCAN+rVV10", "program": "dft", "energy_above_hull_meV_per_atom": 0, "magnetic_order": "none"}, "notes_on_the_results": {"notes": ["Of the sites that DFT relaxed, the cheapest is C2.", "Relaxing moves the nearest atoms: 3 C by between 0.09 Å inwards and 0.14 Å outwards.", "A learned potential (PET-OMat) gave DFT its first guesses, and found no other low minimum by pushing the atoms around this vacancy. From the undistorted crystal, DFT reached the same energy. Also relaxed: C1 from its first guess, 0.02 eV higher (its largest move is C's 0.35 Å); C1 from the undistorted crystal, 0.16 eV higher (its largest move is C's 0.09 Å).", "The remaining notes are on the crystal's structure and ground state.", "The ground state's bands, in r²SCAN+rVV10, touch or overlap only slightly, and that functional can close a real gap."]}, "run_times": {"this_property": ["The learned potential PET-OMat, relaxations of a supercell with a vacancy (79 atoms, 2 defect positions): 1.8 min on 16 vCPUs (AMD EPYC).", "r²SCAN+rVV10 relaxation in a fixed cell, 5 runs (3×3×3 k-mesh): from 3.8 min (80 atoms, 4 steps) to 23 min (79 atoms, 25 steps) on 16 vCPUs, summing to 67 min.", "r²SCAN+rVV10 single point, 5 runs: from 13 s (4 atoms, 4,800 k-points) to 6.3 min (79 atoms, 240 k-points) on 16 vCPUs, summing to 14 min.", "r²SCAN+rVV10 single point (4 atoms, 540 k-points): 5 s on 4 vCPUs (AMD EPYC).", "Together these used 22 vCPU-hours.", "Its runs, timed or not, include those on the perfect crystal, but not any shared ones behind its element's energy."]}}